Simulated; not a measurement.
{"formula": "Ca2Bi4Ti5O18", "space_group": "Aea2", "property": "orbital make-up of the electronic states", "method": {"name": "r²SCAN, with Löwdin's projections of the states", "program": "our DFT code", "known_error": "In our tests on 61 crystals, our DFT code and VASP agreed within 0.05 eV on a centre and 1 point on a share nine times in ten, but another choice of orbitals often changes a share by 10 to 60% of itself, and typically moves a centre by 0.1 eV, or by 0.3 for an early metal's d and 0.7 for a metal's p."}, "notes": ["Our DFT code projects the states on free atoms' orbitals, made orthogonal by Löwdin's method, and our own script averages over energy, so counts and shares are approximate.", "A shell's centre is the mean energy of the middle 80% of its filled states, over all its element's atoms, and its marks are the means around their 10% and 90% points. Its count includes its share of the bonds, so a formally empty shell has one too.", "What a shell has below the lowest energy that is counted, as in the 2s bands of N, O and F, is left out, so its count can be short.", "Energies are from the valence-band top, and states are counted down to −12 eV, or −17 for Bi 6s. A shell may have gaps between its marks, so its centre is a mean and needn't be a level. Weight in a distant band can pull a mark far out, and the centre too.", "The shares of the highest filled and the lowest empty state are means over any states that are degenerate with them. Those within 0.3 eV can differ, since a flatter band nearby can outweigh that state.", "The rest of the states lies in shells that aren't named, such as most elements' outer s, or in no orbital, as between the atoms. Most metals' empty p shells aren't projected on, so their neighbours' counts and shares take in part of that weight.", "The empty d shell of Ca is projected on for the shares, and not for the counts.", "The d shell of Ca is wide enough to take in part of the neighbours' states, so its weight in the filled states can be too high.", "These states are calculated without spin–orbit coupling, which would split Bi 6p.", "The remaining notes are on the crystal's structure and ground state.", "With spin–orbit coupling a gap in r²SCAN is usually too narrow, so it needn't be nearer the real one than the gap without."], "caution": "The crystal's structure or ground state is in some doubt; see the notes after the results.", "structure": {"cell": {"a": 5.425, "b": 48.418, "c": 5.462}, "sites": [["Ca", "8b", 0.0095, 0.0397, 0], ["Bi", "8b", 0.0057, 0.1246, 0.0318], ["Bi", "8b", 0.0225, 0.2763, 0.5539], ["Ti", "4a", 0, 0, 0.4841], ["Ti", "8b", 0.0011, 0.3334, 0.9841], ["Ti", "8b", 0.0055, 0.4221, 0.9835], ["O", "8b", 0.0637, 0.1181, 0.4372], ["O", "8b", 0.0564, 0.2976, 0.9746], ["O", "8b", 0.0813, 0.4608, 0.9418], ["O", "8b", 0.2044, 0.4163, 0.6589], ["O", "8b", 0.2134, 0.0717, 0.735], ["O", "8b", 0.2179, 0.1629, 0.1855], ["O", "8b", 0.2455, 0.007, 0.7143], ["O", "8b", 0.2394, 0.25, 0.2769], ["O", "8b", 0.2361, 0.3453, 0.2291]], "relaxed_in": "r²SCAN", "starting_structure": "a calculated one from the Materials Project"}, "values": {"filled_shells": {"Bi 6s": {"electrons_per_atom": 1.8, "centre_eV": -8.03, "lower_mark_eV": -9.9, "upper_mark_eV": -0.9}, "Bi 6p": {"electrons_per_atom": 1.3, "centre_eV": -3.6, "lower_mark_eV": -4.9, "upper_mark_eV": -1.3}, "Ti 3d": {"electrons_per_atom": 2.0, "centre_eV": -3.18, "lower_mark_eV": -4.5, "upper_mark_eV": -1.4}, "O 2p": {"electrons_per_atom": 5.0, "centre_eV": -2.38, "lower_mark_eV": -4.4, "upper_mark_eV": -0.7}}, "shares_within_0.3_eV_of_the_valence_band_top_percent": {"O 2p": 82, "Bi 6s": 11, "Ti 3d": 3, "Bi 6p": 2, "Ca 3d": 1, "the rest": 2}, "shares_within_0.3_eV_of_the_conduction_band_bottom_percent": {"Ti 3d": 90, "O 2p": 7, "Bi 6p": 1, "Ca 3d": 1, "the rest": 1}, "shares_of_the_highest_filled_state_percent": {"O 2p": 85, "Bi 6s": 8, "Ti 3d": 2, "Bi 6p": 2, "the rest": 3}, "shares_of_the_lowest_empty_state_percent": {"Ti 3d": 92, "O 2p": 6, "Ca 3d": 2}}, "ground_state": {"method": "r²SCAN", "program": "our DFT code", "energy_above_hull_meV_per_atom": 3, "magnetic_order": "none"}, "notes_on_the_results": {"notes": ["The remaining notes are on the crystal's structure and ground state.", "The ground state's band edges weren't searched for again with spin–orbit coupling, so its gap with that may be too wide.", "Without spin–orbit coupling, a wide gap in r²SCAN of an oxide of Bi is typically within about 10% of the measured edge of absorption."]}, "run_times": {"this_property": ["Our DFT code, r²SCAN single point with density of states, 2 runs (58 atoms, 5×5×5 k-mesh, 10×10×10 k-mesh for the density of states): 30 to 44 min each on 16 vCPUs (Intel Xeon).", "Of these, the runs added for the analysis of the shells (methods run: r²SCAN) used 8.0 vCPU-hours.", "Of these, the runs added for the analysis of the band edges (methods run: r²SCAN) used 12 vCPU-hours.", "A calculation may also rest on runs that weren't added for it."]}}